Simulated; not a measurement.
{"formula": "SrTiSiO5", "space_group": "C2/c", "property": "point defect", "of": {"defect": "interstitial H"}, "method": {"name": "HSE06 supercell at one k-point, with the atoms held where r²SCAN left them after a search in PBEsol, and corrected for its size", "program": "VASP 6.6.1, with our DFT code for the band gap and the permittivities, and pydefect 0.10.1 for the correction"}, "notes": ["Charges from +1 to −1 were calculated, in a supercell of 80 atoms whose images lie 10.0 Å apart. There, at one mean-value k-point, away from Γ, VASP relaxed eleven defect structures with PBEsol, and then, with r²SCAN, the best at each charge that the defect held. A relaxation stops, often at its first step in the second functional, once it is predicted to gain under 4 meV more in the first or 8 meV in the second, and that gain is counted. One that runs out of steps may have up to 50 meV left. The size correction (after Kumagai and Oba) uses a static permittivity of 15 to over 200 by axis.", "Only its likeliest places were calculated, so a lower one may have been missed. Only the nearest neighbours are listed, so longer bonds may be left out.", "In such a compound of Ti, HSE06's gap may be too wide as well as too narrow, and the levels' depths err with it.", "The remaining notes are on the crystal's structure and ground state.", "In a wide-gap oxide of Ti, V, Nb, Ta, Mo or W, the gap in r²SCAN is typically 0 to 15% below the measured edge of absorption, by our tests."], "caution": "Some of these results are doubtful; see the notes after them.", "structure": {"cell": {"a": 6.701, "b": 8.917, "c": 7.115, "beta": 113.64}, "sites": [["Sr", "4e", 0, 0.3314, 0.25], ["Ti", "4a", 0, 0, 0], ["Si", "4e", 0, 0.6858, 0.25], ["O", "4e", 0, 0.0611, 0.25], ["O", "8f", 0.0929, 0.2091, 0.6133], ["O", "8f", 0.1892, 0.4262, 0.9047]], "relaxed_in": "r²SCAN", "starting_structure": "a calculated one from the Alexandria database"}, "values": {"host_band_gap_eV": 4.52, "stable_charges": [1, 0], "further_charges_may_be_stable": true, "transition_levels": [{"charges": "+1/0", "above_valence_band_eV": 3.95, "below_conduction_band_eV": 0.57}]}, "ground_state": {"method": "r²SCAN", "program": "our DFT code", "energy_above_hull_meV_per_atom": 4, "magnetic_order": "none"}, "notes_on_the_results": {"notes": ["VASP then ran HSE06 on two of the defect's structures and on the perfect cell, with the atoms held. Those are the states that were stable in r²SCAN or might become so, and the hybrid hasn't tested any other charge. The valence-band top is the perfect cell's highest level, moved by r²SCAN's step from its k-point to the true top, and the gap of 4.5 eV is HSE06's by our DFT code.", "As the Fermi level rises through the gap, the defect's charge goes from +1 to 0. (+1/0) lies 3.95 eV above the valence-band top and 0.57 eV below the conduction-band bottom. No negative state was found to be stable in the gap (but no starting structure put a second electron into the first one's distortion).", "Counting from the valence-band top, the study from r²SCAN's energies, in the same gap, has (+1/0) at 3.70 eV. That study's energy at a charge of 0 isn't plain r²SCAN's, whose self-interaction tends to spread a carrier. The trapped electron's energy is taken from its orbital, as calculated in the same structure without that carrier.", "At a charge of +1, it has 1 O at 0.98 Å. At a charge of 0, with one unpaired electron and 93% of the atoms' spin on one Ti, it has 1 O at 0.98 Å.", "At a charge of 0, HSE06 leaves a force of 0.7 eV/Å, net of any in the perfect cell, on an atom, so that state might gain up to some tenths of an eV by relaxing. With self-interaction taken out, the study in r²SCAN traps an electron 0.82 eV from the conduction-band bottom, at a charge of 0. Methods can differ by half an eV or more on such a carrier, even on one structure."], "on_the_method": {"known_error": "This sort of defect wasn't checked systematically, but donors' levels deeper than 0.1 eV were 0.3 eV from measured ones on average, and anion vacancies' 0.5 eV."}}, "run_times": {"this_property": ["Our DFT code, r²SCAN single point (16 atoms, 48 k-points): 9 s on 4 vCPUs (AMD EPYC).", "Our DFT code, HSE06 single point with band energies (16 atoms, 30 k-points, bands at 5 k-points): 71 s on 16 vCPUs (AMD EPYC).", "Our DFT code, r²SCAN single point with band energies (16 atoms, 120 k-points, bands at 4 k-points): 14 s on 4 vCPUs (AMD EPYC).", "Our DFT code, r²SCAN DFPT Γ-point phonons, permittivity and Born charges with their ground state (16 atoms, 48 k-points, further k-points of its own for the field's response): 31 s on 16 vCPUs (AMD EPYC).", "Our DFT code, r²SCAN DFPT Γ-point phonons with their ground state (16 atoms, 192 k-points): 63 s on 16 vCPUs (AMD EPYC).", "pydefect, finite-size charge corrections, 19 runs: 2 to 5 s each on 4 vCPUs (Intel Xeon), summing to 59 s.", "Its runs, timed or not, include those on the perfect crystal, and the semilocal search for the defect's structures."]}}